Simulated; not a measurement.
{"formula": "BaCaAlF7", "space_group": "P2/c", "property": "relaxed structure and formation energy", "method": {"name": "r²SCAN", "program": "dft", "known_error": "On oxides and halides in our tests, it missed measured formation enthalpies by 0.07 eV per atom and volumes by 1% on average. Its competing phases and elements may have used any of our builds. Put on one zero, their energies agreed within 0.13 meV per atom in nine of ten, but about one magnetic run in fifty ended in another state."}, "notes": ["A learned potential took the relaxation's first steps, and DFT finished it. No distortion of lower symmetry was looked for, except any that an order of spins or orbitals brings, so the crystal may be unstable against one.", "The hull is built from a list of measured and predicted phases of these elements, in the same method. Most of those were relaxed by a learned potential and then loosely by DFT, which in a few left the potential's cell as it was.", "A label such as Ca1 counts that element's sites, in the structure's order.", "The formation energy is relative to bcc Ba, fcc Ca, fcc Al and F₂ molecules.", "Our list of phases has no other structure of this formula, so none was compared.", "The gap of a halide in r²SCAN is typically 25 to 35% too narrow, by our tests."], "structure": {"cell": {"a": 5.349, "b": 5.366, "c": 19.323, "beta": 103.73}, "sites": [["Ba", "4g", 0.1822, 0.2389, 0.4325], ["Ca", "2e", 0, 0.6784, 0.25], ["Ca", "2f", 0.5, 0.2051, 0.25], ["Al", "4g", 0.3183, 0.226, 0.6195], ["F", "4g", 0.0041, 0.282, 0.5606], ["F", "4g", 0.1581, 0.0304, 0.6756], ["F", "4g", 0.224, 0.3612, 0.3079], ["F", "4g", 0.2619, 0.4848, 0.674], ["F", "4g", 0.3398, 0.0464, 0.0658], ["F", "4g", 0.3838, 0.8604, 0.3188], ["F", "4g", 0.4639, 0.4076, 0.5641]], "relaxed_in": "r²SCAN", "before_relaxation": {"source": "a measured one from the Crystallography Open Database", "space_group": "P2/c", "cell": {"a": 5.366, "b": 5.385, "c": 19.366, "beta": 103.75}, "sites": [["Ba", "4g", 0.1832, 0.2404, 0.4322], ["Ca", "2e", 0, 0.6815, 0.25], ["Ca", "2f", 0.5, 0.2077, 0.25], ["Al", "4g", 0.3198, 0.2247, 0.6191], ["F", "4g", 0.0074, 0.2815, 0.5604], ["F", "4g", 0.1595, 0.0288, 0.6749], ["F", "4g", 0.222, 0.3614, 0.3079], ["F", "4g", 0.2638, 0.4812, 0.6737], ["F", "4g", 0.3405, 0.0454, 0.0655], ["F", "4g", 0.3844, 0.8622, 0.3196], ["F", "4g", 0.4643, 0.4051, 0.564]]}}, "values": {"formation_energy_eV_per_atom": -4.126, "energy_above_hull_meV_per_atom": 0, "cohesive_energy_eV_per_atom": 5.51, "band_gap_eV": 8.19, "gap_is_direct": true, "least_direct_gap_eV": 8.19, "density_g_per_cm3": 4.16, "volume_Å3_per_atom": 13.47, "magnetic_order": "none", "dimensions_of_bonding": 3, "is_polar": false, "nearest_neighbours_Å": {"Al–F": 1.76, "Ca–F": 2.22, "Ba–F": 2.56}, "neighbours": {"Ba": "11 F at 2.56 to 3.12 Å [1 more F at 3.35 Å]", "Ca1 and Ca2": "8 F at 2.22 to 2.44 Å", "Al": "6 F at 1.76 to 1.86 Å [AlF₆ octahedron, angles 86 to 95°]", "F1 and F5": "1 Al at 1.81 to 1.82 Å and 3 Ba at 2.75 to 2.98 Å", "F2 and F4": "1 Al at 1.81 to 1.86 Å, 2 Ca at 2.38 to 2.42 Å and 1 Ba at 2.82 to 3.12 Å", "F3": "2 Ca at 2.22 Å (112° apart) and 1 Ba at 2.56 Å", "F6": "1 Al at 1.81 Å and 2 Ca at 2.38 and 2.44 Å", "F7": "1 Al at 1.76 Å and 2 Ba at 2.67 and 2.78 Å"}, "shortest_distances_of_other_pairs_Å": {"Ca–Al": 3.39, "Ba–Al": 3.51, "Ca–Ca": 3.69}, "lowest_mixture_of_other_formulas": [{"formula": "BaAlF5", "space_group": "P2_12_12_1", "share_of_atoms": 0.7, "formation_energy_eV_per_atom": -4.069, "structure_is_from": "the Materials Project"}, {"formula": "CaF2", "space_group": "Fm-3m", "share_of_atoms": 0.3, "formation_energy_eV_per_atom": -4.245, "structure_is_from": "the Materials Project"}], "energy_above_that_mixture_meV_per_atom": -5}, "measured": ["Measured at an unlisted temperature: a = 5.366 Å, b = 5.385 Å, c = 19.366 Å and β = 103.75° (Werner and Weil, Acta Crystallographica E, 2003; COD 2202038). The relaxed volume is 0.9% smaller. In the measured cell, the relaxed fractional coordinates put every atom within 0.03 Å of its measured place.", "Measured: volume 13.59 Å³/atom (293 K, diffraction)."], "notes_on_the_results": {"notes": ["Through its 11 F, Ba shares faces with 1 Ba and 2 Al, edges with 3 Ba, 2 Ca and 1 Al, and corners with 4 Ba, 2 Ca and 2 Al. Through its 8 F, each Ca shares edges with 2 Ba, 4 Ca and 2 Al, and corners with 2 Ba and 2 Al. Through its 6 F, Al shares faces with 2 Ba, edges with 1 Ba and 2 Ca, and corners with 2 Ba and 2 Ca.", "The relaxed crystal is itself among the listed phases, one from the Materials Project, and the Materials Project or the COD lists a sample in its space group.", "No moments survive from a start with parallel spins.", "The band gap is direct, at Γ."]}, "run_times": {"relaxation_and_ground_state": ["The learned potential PET-MAD, first guess at the structure, which DFT may not use (40 atoms): 10 s on 4 vCPUs (AMD EPYC).", "r²SCAN single point, 2 runs (40 atoms): 12 s (18 k-points, spin-polarised) and 17 s (72 k-points) on 16 vCPUs (AMD EPYC).", "r²SCAN relaxation (40 atoms, 18 k-points, 4 steps): 12 s on 16 vCPUs (AMD EPYC).", "r²SCAN single point with band energies, 2 runs (40 atoms, 18 k-points): 10 s (bands at 5 k-points) and 19 s (bands at 50 k-points) on 16 vCPUs (AMD EPYC).", "Together these used 19 vCPU-minutes."]}}